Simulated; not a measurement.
{"formula": "Ca2Si", "space_group": "P6_3/mmc", "property": "orbital make-up of the electronic states", "method": {"name": "r²SCAN, with Löwdin's projections of the states", "program": "our DFT code", "known_error": "In our tests on 61 crystals, our DFT code and VASP agreed within 0.05 eV on a centre and 1 point on a share nine times in ten, but another choice of orbitals often changes a share by 10 to 60% of itself, and typically moves a centre by 0.1 eV, or by 0.3 for an early metal's d and 0.7 for a metal's p."}, "notes": ["Our DFT code projects the states on free atoms' orbitals, made orthogonal by Löwdin's method, and our own script averages over energy, so counts and shares are approximate.", "A shell's centre is the mean energy of the middle 80% of its filled states, over all its element's atoms, and its marks are the means around their 10% and 90% points. Its count includes its share of the bonds, so a formally empty shell has one too.", "Energies are from the Fermi level, and states are counted down to −17 eV. A shell may have gaps between its marks, so its centre is a mean and needn't be a level. Weight in a distant band can pull a mark far out, and the centre too.", "Densities of states are of both spins, and are converged to about 5%, except beside narrow peaks and in dips. Those at the Fermi level are averaged over about 0.1 eV, so beside a steep edge they take in its tail.", "The rest of the states lies in shells that aren't named, such as most elements' outer s, or in no orbital, as between the atoms. Most metals' empty p shells aren't projected on, so their neighbours' counts and shares take in part of that weight.", "The empty d shell of Ca is projected on for the shares, and not for the counts.", "The d shell of Ca is wide enough to take in part of the neighbours' states, so its weight at the Fermi level can be too high."], "caution": "The crystal's structure or ground state is in some doubt; see the notes after the results.", "values": {"filled_shells": {"Si 3p": {"electrons_per_atom": 4.4, "centre_eV": -1.83, "lower_mark_eV": -3.0, "upper_mark_eV": -1.1}}, "states_at_the_fermi_level_per_eV_per_atom": 0.064, "mean_states_per_eV_per_atom_in_ranges_from_the_fermi_level": {"−1.5 to 0 eV": 0.47, "−0.3 to 0 eV": 0.036, "0 to 0.3 eV": 0.1, "0 to 1.5 eV": 0.65}, "shares_at_the_fermi_level_percent": {"Ca 3d": 68, "Si 3p": 16, "the rest": 16}, "states_at_the_fermi_level_per_eV_per_atom_of_its_element": {"Ca 3d": 0.065, "Si 3p": 0.03}}, "structure": {"cell": {"a": 5.074, "c": 6.991}, "sites": [["Ca", "2a", 0, 0, 0], ["Ca", "2c", "1/3", "2/3", 0.25], ["Si", "2d", "1/3", "2/3", 0.75]], "relaxed_in": "r²SCAN", "starting_structure": "a calculated one from the Alexandria database"}, "ground_state": {"method": "r²SCAN", "program": "our DFT code", "energy_above_hull_meV_per_atom": 54, "magnetic_order": "none"}, "notes_on_the_results": {"notes": ["Within 1.5 eV of the Fermi level the density of states, per eV and atom and averaged over about 0.1 eV, is highest (1.67) at −1.20 eV. It stays above half of that from −1.98 to −1.02 eV, which reaches beyond those 1.5 eV. Within 1.5 eV of the Fermi level it is lowest (0.031) at −0.20 eV.", "The remaining notes are on the crystal's structure and ground state.", "The crystal lies 54 meV per atom above another structure of this formula, one from the Materials Project in space group Pnma."]}, "run_times": {"this_property": ["Our DFT code, r²SCAN single point with density of states, 2 runs (6 atoms, 320 k-points, 2,250-point k-mesh for the density of states): 27 to 30 s each on 4 vCPUs (Intel Xeon).", "Of these, the runs added for the analysis of the shells (methods run: r²SCAN) used 1.8 vCPU-minutes.", "Of these, the runs added for the analysis of the Fermi level (methods run: r²SCAN) used 2.0 vCPU-minutes.", "A calculation may also rest on runs that weren't added for it."]}}